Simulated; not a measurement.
{"formula": "Cu2SiS3", "space_group": "Cmc2_1", "property": "point defect", "of": {"defect": "S vacancy", "site": ["S", "8b", 0.1616, 0.177, 0.375]}, "method": {"name": "r²SCAN supercell at one k-point, searched from several starting structures in PBEsol, corrected for its size, and set against HSE06's band edges, with the energies of the states that are stable or nearly so from a larger supercell of 144 atoms", "program": "VASP 6.6.1, with our DFT code for the band edges and the permittivity, and pydefect 0.10.1 for the correction", "known_error": "Seven anion vacancies' levels were 0.6 eV from measured ones on average; formation energies were 0.5 eV off for Schottky and Frenkel pairs, nearly all in halides, and a like calculation of neutral oxygen vacancies was 0.8 eV off; those tests had no larger supercell."}, "notes": ["The remaining notes are on the crystal's structure and ground state.", "r²SCAN puts Cu's and Ag's filled d levels too high, so such a compound's gap is typically 0.6 to 1.1 eV too narrow, and can close."], "caution": "Some of these results are doubtful; see the notes after them.", "values": {"host_band_gap_eV": 2.39, "stable_charges": [0, -1, -2], "further_charges_may_be_stable": true, "transition_levels": [{"charges": "0/-1", "above_valence_band_eV": 1.64, "below_conduction_band_eV": 0.75}, {"charges": "-1/-2", "above_valence_band_eV": 1.75, "below_conduction_band_eV": 0.64}], "formation_energy_with_fermi_level_at_valence_band_top_eV": {"0": 1.69, "-1": 3.33, "-2": 5.08, "-3": 7.9, "-4": 10.1}, "formation_energy_with_fermi_level_in_mid_gap_eV": 1.69, "growth_for_these_energies": {"favours_the_defect": "most", "chemical_potentials_from_elements_at_0_K_eV": {"S": -1.0}, "in_equilibrium_with": ["the phases into which the crystal would decompose, in its place", "solid Cu₄Si from our own calculations", "solid SiS₂ from the Materials Project"]}, "unpaired_electrons": {"0": 0, "-1": 1, "-2": 0}, "capture_of_a_carrier": {"charge_before": -1, "captures": "hole", "zero_phonon_line_eV": 1.64, "relaxation_energy_eV": 0.37, "mean_phonon_energy_meV": 26, "huang_rhys_factor": null, "classical_barrier_to_nonradiative_capture_eV": 1.08, "emission_peak_if_radiative_eV": 1.27, "emission_width_at_300_K_eV": 0.34}}, "structure": {"cell": {"a": 10.912, "b": 6.351, "c": 6.043}, "sites": [["Cu", "8b", 0.1614, 0.1638, 0], ["Si", "4a", 0, 0.3309, 0.471], ["S", "4a", 0, 0.3448, 0.8429], ["S", "8b", 0.1616, 0.177, 0.375]], "relaxed_in": "r²SCAN", "starting_structure": "a calculated one from the Materials Project"}, "ground_state": {"method": "r²SCAN", "program": "our DFT code", "energy_above_hull_meV_per_atom": 8, "magnetic_order": "none"}, "notes_on_the_results": {"notes": ["Charges from +2 to −4 were calculated, in a supercell of 72 atoms whose images lie 10.9 Å apart. There, at one mean-value k-point, away from Γ, VASP relaxed 32 defect structures with PBEsol, and then, with r²SCAN, the best at each charge that the defect held. A relaxation stops, often at its first step in the second functional, once it is predicted to gain under 4 meV more in the first or 8 meV in the second, and that gain is counted. One that runs out of steps may have up to 50 meV left. The size correction (after Kumagai and Oba) uses a static permittivity of 9.0 to 10.6 by axis. Each of two sites of S had its own search through the charges. The numbers here are for the site S2, on which the defect costs least in r²SCAN, to within 0.1 eV, in mid-gap.", "Aligned by the mean electrostatic potential, HSE06's valence-band top lies 0.74 eV below r²SCAN's, and its conduction-band bottom 0.09 eV above r²SCAN's, whose gap is 1.55 eV with the supercell's settings. Unless it is said below, a deep level stays put while those edges move, so its depth changes by that edge's shift.", "With r²SCAN, VASP also relaxed the states that are stable or nearly so in a larger supercell, of 144 atoms whose images lie 14.0 Å apart, and corrected them likewise. That changed their energies by +0.10 eV at 0, +0.03 eV at −1, −0.15 eV at −2, +0.31 eV at −3 and +0.35 eV at −4. The results include those changes, while the structures, the relaxation that follows a capture and any other state's energy are the first cell's. Counting from the valence-band top, the first cell alone gave (0/−1) at 1.71 eV; (−1/−2) at 1.93 eV; (−2/−4) at 2.25 eV. A still larger cell might move (−1/−2) by up to as much again, either way.", "At a charge of 0, its nearest Si (at first 2.10 Å away) moves about 0.4 Å inwards, and its 3 nearest Cu (at first 2.27 to 2.31 Å away) move by up to 0.6 Å outwards and 0.5 Å inwards. At a charge of −1, with one unpaired electron and 45% of the atoms' spin on one Si and one Cu, its nearest Si (at first 2.10 Å away) moves about 0.75 Å inwards, and its 3 nearest Cu (at first 2.27 to 2.31 Å away) move about 0.65 Å inwards. At a charge of −2, one Cu atom nearby moves 1.2 Å, and then has 2 S at 2.27 to 2.55 Å, 1 Si at 2.29 Å and 1 Cu at 2.56 Å, while one other Cu atom moves 0.9 Å towards the site.", "At a charge of −4 it or the atoms near it can rearrange, but the best such structure that was found misses being stable by 0.23 eV where it comes nearest: one Cu atom nearby moves 1.4 Å, and then has 1 Si at 2.28 Å, 2 S at 2.28 to 2.58 Å and 2 Cu at 2.57 to 2.77 Å.", "These energies put the crystal 8 meV per atom above its competing phases of other formulas, which is within the functional's error, so it is taken as level with them, which narrows the chemical potentials' range or fixes them.", "At a charge of −1 the defect can capture a hole from the valence-band top, which frees 1.64 eV. The atoms then move, by 15.0 amu^½ Å in mass-weighted distance, and give 0.37 eV to phonons, so the emission peaks at 1.27 eV. Of that relaxation, 0.04 eV is the correction for the cell's size, mostly for the ions' polarisation beyond it. The motion and its forces are only those within the cell. By the forces that set off that motion, the phonons' mean energy is 26 meV, and so the Huang–Rhys factor is 15. That makes the band 0.23 eV wide at half its height in the cold, and 0.34 eV at 300 K. The two states' parabolas cross 1.1 eV up, which is the classical barrier to capture without light. Any error in HSE06's gap passes into these energies. Stiff modes rule the phonons' mean energy, and far softer ones the atoms' motion, so that Huang–Rhys factor can't be trusted. In our tests in GaN, this method's emission peaks were 0.15 to 0.9 eV too low.", "The levels on the other site are only for information, and are from r²SCAN's energies in the first supercell, counted from HSE06's valence-band top. On S1 it costs 0.61 eV more in mid-gap, and has (0/−2) at 1.23 eV. Another site is within 0.1 eV of the cheapest somewhere in the gap, and its acceptor and deepest levels may differ from the reported site's by over 0.25 eV, so the real crystal may have both sites' levels.", "With the Fermi level at the conduction-band bottom, Si on S's site and a distant vacancy of Si together cost 0.9 eV less, so there this vacancy may turn into such a pair. A separate search, for the crystal's doping limits, found this defect lower in the first supercell, with a formation energy at the valence-band top of 3.05 eV at a charge of −1 and 4.83 eV at −2, though perhaps on another site. So a stable charge or a level may be missing or wrong here.", "The size correction reaches 2.3 eV in the first supercell, so the energy at a charge of −3 and −4 is less sure. The charge −1 is stable by only 0.05 eV, which is within this method's error, so it may not be stable at all. Only the nearest neighbours are listed, so longer bonds may be left out. An element's sites are numbered in the order in which the structure lists them.", "Another form of this crystal is 2 meV per atom lower, so this one may be unstable to a distortion that this supercell can't hold."]}, "run_times": {"this_property": ["Our DFT code, r²SCAN single point (12 atoms, 48 k-points): 7 s on 4 vCPUs (AMD EPYC).", "Our DFT code, HSE06 single point with band energies (12 atoms, 60 k-points, bands at 7 k-points): 1.8 min on 16 vCPUs (AMD EPYC).", "Our DFT code, r²SCAN single point with band energies (12 atoms, 90 k-points, bands at 4 k-points): 15 s on 4 vCPUs (AMD EPYC).", "Our DFT code, r²SCAN DFPT Γ-point phonons, permittivity and Born charges with their ground state (12 atoms, 72 k-points, further k-points of its own for the field's response): 42 s on 16 vCPUs (AMD EPYC).", "pydefect, finite-size charge corrections, 37 runs: 2 to 4 s each on 4 vCPUs, summing to 84 s.", "Its runs, timed or not, include those on the perfect crystal, and any on an element, but not those behind its hull of competing phases."]}}